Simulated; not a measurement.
{"formula": "Ba2TeSe2", "space_group": "I4/mmm", "property": "Seebeck coefficient against doping and temperature", "of": {"carriers": "holes"}, "method": {"name": "Boltzmann equation at a constant relaxation time, on HSE06's bands with spin–orbit coupling, as our own script fitted them to its levels and r²SCAN's", "program": "The DFT code and BoltzTraP2 26.3.1", "known_error": "In our only tests with gaps over 1 eV in r²SCAN, on three oxides and TiCoSb, whose gaps reach 2.2 eV, it fell short of all 14 measured coefficients, typically by a third. Our checks add no k-points between the lines that a note describes, so a value can occasionally be off by several times what they show, above all where many bands cross near an edge, as in a supercell."}, "notes": ["Each mass is that of one parabolic band with as many holes and the same conductivity or Seebeck coefficient.", "The values without an axis are for grains of all orientations side by side.", "While one sign of carrier conducts, the coefficient depends on how the relaxation time changes with energy, and not on its length. The second set of values has scattering in proportion to the density of states, which in doped crystals missed measurements by more, nearly always falling short, and sometimes had the wrong sign.", "The highest power factor is sought among the dopings of 10¹⁷ to 10²¹ per cm³ that give the coefficient the carriers' own sign, and leave the Fermi level within 0.5 eV of the gap.", "Doping only moves the Fermi level in the static crystal's bands, which is crude at 10²¹ per cm³. Phonon drag and polarons are left out, and whether the crystal can be so doped or so heated isn't calculated.", "The remaining notes are on the crystal's structure and ground state.", "The gap in r²SCAN+rVV10 is typically 20 to 30% too narrow, by our tests."], "structure": {"cell": {"a": 4.527, "c": 16.624}, "sites": [["Ba", "4e", 0, 0, 0.3676], ["Te", "2a", 0, 0, 0], ["Se", "4e", 0, 0, 0.1709]], "relaxed_in": "r²SCAN+rVV10", "starting_structure": "a calculated one from the Alexandria database"}, "values": {"net_doping_per_cm3": [1e+18, 1e+19, 1e+20, 1e+21], "seebeck_coefficient_microvolt_per_K": {"300 K": [511, 322, 191, 70], "600 K": [673, 476, 288, 111], "900 K": [723, 525, 329, 136]}, "seebeck_coefficient_with_scattering_by_density_of_states_microvolt_per_K": {"300 K": [407, 214, 58, 61], "600 K": [542, 346, 172, 86], "900 K": [630, 433, 246, 106]}, "seebeck_coefficient_by_axis_microvolt_per_K": {"a": {"300 K": [524, 337, 213, 74], "600 K": [691, 494, 303, 117], "900 K": [735, 537, 340, 143]}, "c": {"300 K": [494, 303, 157, 58], "600 K": [638, 442, 256, 93], "900 K": [694, 496, 301, 115]}}, "conductivity_over_relaxation_time_1e18_per_ohm_m_s": {"300 K": [0.036, 0.35, 3.4, 33], "600 K": [0.033, 0.33, 3.3, 31], "900 K": [0.031, 0.31, 3.1, 28]}, "conductivity_over_relaxation_time_by_axis_1e18_per_ohm_m_s": {"a": {"300 K": [0.03, 0.3, 3.1, 36], "600 K": [0.033, 0.33, 3.4, 34], "900 K": [0.033, 0.33, 3.3, 32]}, "c": {"300 K": [0.046, 0.46, 4.1, 26], "600 K": [0.034, 0.34, 3.2, 24], "900 K": [0.027, 0.27, 2.6, 21]}}, "undoped_seebeck_coefficient_microvolt_per_K": {"900 K": -278}, "undoped_seebeck_coefficient_with_scattering_by_density_of_states_microvolt_per_K": {"900 K": -596}, "undoped_seebeck_coefficient_by_axis_microvolt_per_K": {"a": {"900 K": null}, "c": {"900 K": -658}}, "undoped_conductivity_over_relaxation_time_1e18_per_ohm_m_s": {"900 K": 9.5e-05}, "undoped_conductivity_over_relaxation_time_by_axis_1e18_per_ohm_m_s": {"a": {"900 K": 7.4e-05}, "c": {"900 K": 0.00014}}, "undoped_carriers_of_each_sign_per_cm3": {"900 K": 1200000000000000.0}, "fermi_level_below_the_valence_band_top_eV": {"300 K": [-0.08, -0.01, 0.07, 0.2], "600 K": [-0.24, -0.12, 0.01, 0.19], "900 K": [-0.43, -0.25, -0.06, 0.16]}, "conductivity_mass_in_electron_masses": {"300 K": [0.79, 0.8, 0.82, 0.85], "600 K": [0.84, 0.84, 0.85, 0.92], "900 K": [0.91, 0.91, 0.92, 1.0]}, "seebeck_mass_in_electron_masses": {"300 K": [1.1, 1.2, 1.9, 2.4], "600 K": [2.0, 2.0, 2.1, 2.0], "900 K": [2.0, 2.0, 2.0, 1.8]}, "highest_power_factor_over_relaxation_time_1e10_W_per_m_K2_s": {"300 K": 23, "600 K": 44, "900 K": 56}, "doping_at_that_power_factor_per_cm3": {"300 K": 4e+20, "600 K": 5e+20, "900 K": 6e+20}, "seebeck_coefficient_at_that_power_factor_microvolt_per_K": {"300 K": 123, "600 K": 162, "900 K": 178}, "gap_of_these_bands_eV": 1.86}, "ground_state": {"method": "r²SCAN+rVV10", "program": "dft", "energy_above_hull_meV_per_atom": 30, "magnetic_order": "none"}, "notes_on_the_results": {"notes": ["The bands are r²SCAN's, corrected by a fit to HSE06's own levels at 54 k-points. Near the edges the fit misses a point that is left out of it by about 4 meV, on average.", "The bands have a gap of 1.86 eV, against a gap of 1.44 eV in r²SCAN with spin–orbit coupling.", "Within 0.3 eV of their top, the valence bands have maxima at Γ (one valley) and at a point near k = (0.4, 0, 0) (4 valleys, 0.11 eV lower). Here k is in the reciprocal axes of the conventional cell. Valleys with a barrier of under 15 meV between them count as one. Where two bands cross, the interpolation can make the crossing look like a valley.", "The sums count the calculated bands' states within 1.2 eV of the band edges, with BoltzTraP2's limit on the Fermi function's argument (fd._FD_XMAX) set to 60. For the second set, our script finds the mean squared velocity at each energy in bins of 0.005 meV, on up to eight randomly shifted k-meshes.", "BoltzTraP2 interpolated the bands from 525 k-points that symmetry leaves distinct, and misses further points near the edges by about 2 meV. The crystal's lattice planes lie up to 8.3 Å apart, so each k-point near a band edge was put on a line of 12 across the zone, at right angles to those planes. As a check, the sums were repeated with lines of half as many, and with a Fourier series that is smoother from one line to the next, each time with other random shifts. That changes the given tables of Seebeck coefficients and conductivities by 3% or less, with a coefficient's size taken as at least 86 μV/K and at most 500. Any that it changes by over 5%, or doesn't give, is null, as is an axis's coefficient wherever its conductivity is. So is any mass or power factor that rests on one, or itself changes by over 10%, or whose best doping isn't settled.", "The undoped values hang on the gap, and the coefficient above all on the assumption that electrons and holes have the same relaxation time. At 900 K they hold only for a perfect crystal, since a real one's defects can outnumber so few carriers. At 300 and 600 K so few carriers cross the gap that they aren't given."]}, "run_times": {"this_property": ["r²SCAN single point, 2 runs (5 atoms): 6 s (75 k-points) and 6 s (243 k-points) on 4 vCPUs (AMD EPYC).", "r²SCAN single point with band energies, 3 runs (5 atoms, 75 k-points): from 7 s (bands at 16 k-points) to 11 s (bands at 56 k-points) on 4 vCPUs (AMD EPYC), summing to 25 s.", "r²SCAN+SOC single point with band energies, 4 runs (5 atoms, 75 k-points): from 12 s (bands at 23 k-points) to 21 s (bands at 30 k-points) on 4 vCPUs (AMD EPYC), summing to 59 s.", "r²SCAN+SOC single point with band energies, 2 runs (5 atoms, 75 k-points): 18 s (bands at 139 k-points) and 20 s (bands at 121 k-points) on 16 vCPUs (AMD EPYC).", "Gaussian-process model of a hybrid's correction to the bands, 3 runs: 1 to 2 s each on 4 vCPUs (Intel Xeon), summing to 4 s.", "HSE06+SOC single point with band energies, 2 runs (5 atoms, 32 k-points, light settings): 47 s (bands at 20 k-points) and 58 s (bands at 26 k-points) on 16 vCPUs (AMD EPYC).", "r²SCAN+SOC single point with band energies, 2 runs (5 atoms, 75 k-points): 15 s (bands at 138 k-points) and 15 s (bands at 137 k-points) on 16 vCPUs (Intel Xeon).", "BoltzTraP2, band interpolation and Boltzmann transport, 3 runs (5 atoms, 7 bands): from 11 s to 14 s (both of those: 525 irreducible k-points) on 4 vCPUs (AMD EPYC), summing to 37 s.", "BoltzTraP2, band interpolation and search for valleys (5 atoms, 7 bands, 256 irreducible k-points): 3 s on 4 vCPUs (AMD EPYC).", "Together these used 55 vCPU-minutes."]}}